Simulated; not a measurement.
{"series": ["C on B in BP"], "host": {"name": "BP", "space_group": "F-43m", "conventional_vectors_ang": {"a": [4.536, 0.0, 0.0], "b": [0.0, 4.536, 0.0], "c": [0.0, 0.0, 4.536]}, "about": "Its lattice was relaxed beforehand in our DFT code, with r²SCAN.", "conduction_edge_at": "0.82 of the way from Γ to X", "valence_edge_at": "Γ"}, "cell": {"about": "One neutral dopant in a periodic cell with the undoped lattice, so the dopants form an ordered array, all of them substitutional, with no pairs, clusters or compensating defects. It doesn't show whether so much can be dissolved, or how much of it would be active in a real sample. In particular, one neutral dopant can't form a negative DX centre by taking another's electron.", "formula": "B63P64C", "nearest_dopants_apart_ang": 12.8, "vectors_ang": [[0.0, 9.072, 9.072], [9.072, 0.0, 9.072], [9.072, 9.072, 0.0]]}, "structure": {"method": "r²SCAN in VASP 6.6.1 (our patched build), on a k-mesh of 3×3×3, through Γ, with our own optimiser. PBEsol first relaxed 6 starts with no symmetry in a cell of 64 atoms: the dopant on its site, with its neighbours moved out or in, with a bond broken in either of two ways, and shaken. r²SCAN then relaxed the lowest few there, each with the symmetry that it nearly had, and the best once more with no symmetry and a bond stretched. The lowest, and up to three others that might be lower at this concentration, were then relaxed in this cell. A form with less symmetry is taken only if it's lower by about 0.03 eV. In r²SCAN, a dopant whose valence differs from the replaced atom's began with a moment, and unless one is given lost it, or was lower without it. A hybrid's own relaxation, which wasn't run, might trap a carrier that this leaves free.", "site": "B site, beside 4 P", "point_group": "-43m", "keeps_the_site's_symmetry": true, "dopant's_move_ang": 0.0, "bonds_ang": ["P 1.940", "P 1.940", "P 1.940", "P 1.940"], "the_replaced_atom's_bonds_ang": ["P 1.964", "P 1.964", "P 1.964", "P 1.964"], "atoms_near_the_dopant_ang": ["C 0.000 0.000 0.000", "P 1.120 -1.120 -1.120", "P -1.120 -1.120 1.120", "P 1.120 1.120 1.120", "P -1.120 1.120 -1.120", "B 2.257 2.257 -0.011", "B -2.257 -2.257 -0.011", "B 2.257 -0.011 2.257", "B 0.011 -2.257 2.257", "B -2.257 -0.011 -2.257", "B 0.011 2.257 -2.257", "B -0.011 2.257 2.257", "B -2.257 0.011 2.257", "B -2.257 2.257 0.011", "B -0.011 -2.257 -2.257", "B 2.257 0.011 -2.257", "B 2.257 -2.257 0.011", "P -1.136 1.136 3.404", "P -3.404 1.136 1.136", "P -1.136 3.404 1.136", "P -1.136 -3.404 -1.136", "P 3.404 1.136 -1.136", "P 1.136 -3.404 1.136", "P 3.404 -1.136 1.136", "P -1.136 -1.136 -3.404", "P 1.136 1.136 -3.404", "P 1.136 -1.136 3.404", "P -3.404 -1.136 -1.136", "P 1.136 3.404 -1.136"]}, "lattice_strain": {"method": "r²SCAN in VASP 6.6.1 (our patched build): the doped cell's stress, less the undoped cell's and corrected for the plane waves' cutoff and the forces left on its atoms, over the host's stiffness. This is the strain that would free the cell, to first order, averaged over the dopant's orientations. It includes the free carriers' own effect. The bands below are at the undoped lattice, and the gap's further change is the undoped host's under this strain, in r²SCAN.", "known_error": "Against measured lattices, for 17 dopants in Si, Ge, diamond, GaAs, GaSb and two oxides, the median error in the strain over the dopants' density was 0.25 Å³, or 9%, with every sign right, which passed our check. In those oxides, Nb's in SrTiO₃ was 1% too large, and Sn's in In₂O₃ 37% too small. It has no layered host.", "mean_linear_strain_percent": -0.106, "linear_strain_over_the_dopants'_density_ang3": -1.59, "gap's_further_change_eV": -0.004}, "bands": {"method": "Each method is a self-consistent run in VASP 6.6.1 (our patched build) on the structure above, with a Gaussian smearing of 0.08 eV and no spin–orbit coupling. Our own script unfolds its orbitals by projecting them on the host's Bloch states. A doped cell's band edge is where most of the weight of the host's edge state has gone, so the dopant's own states may lie in the gap beyond it. Where the dopant splits degenerate states, an edge or valley is the mean of those that fold onto one k-point of the cell. Changes are from the same cell with no dopant, and an edge's own shift is against the mean potential at the cores of the host's atoms beyond the dopant's neighbours. A share on an atom is that of the weight within all the atoms' spheres. Carriers count as free where over half of their orbital (or 35%, if that gives a whole number of them) lies on the host's few states nearest the edge, or nearly all on its nearest dozen, and the edge itself holds some. Two filled orbitals that share one such state evenly count as one. The plane waves reach 430 eV, with the PAW files B_GW, C_GW and P_GW. The undoped host's Fermi surface for that many carriers comes from fine k-meshes of its primitive cell, in the same method, at 0 K, and gives the rigid bands' values. The unfolded band's shift and slope at 2 pairs of k-points then give the values with the dopant, and those with the same carriers in a uniform background in its place. Those points lie away from the array's Bragg planes, on HSE06's surface for the nearest of 0.5, 1, 2 or 3 carriers in the cell. An ordered array also slows an orbital just by mixing in the host's states that it folds nearby, as a random alloy wouldn't. So the slope is divided by that which the same mixture of up to 14 of the nearest would have in the rigid bands. The Fermi level and the edges keep the array's repulsion between those states, except among nearly level ones, whose mean is taken. The optical mass is ne²/ε₀ωp², with ωp unscreened, so a measured plasma edge lies lower by about √ε∞. It has no enhancement by phonons. None of these functionals has the carriers' dynamical screening, which narrows a real doped crystal's gap, and only the hybrid has part of their exchange. The array folds host states near the conduction edge onto each other, and the dopant's self-consistent potential mixes them. The scattering potential is the root-mean-square matrix element between those that first become nearly level, about 0.04 eV from the edge and 0.69 Å⁻¹ apart, times the cell's volume. Where a second band is nearly level at the same wavevector, the mean includes the element with it too, which may be zero by symmetry. In the Born approximation the rate of scattering between them goes as its square. It isn't a mobility, and says nothing of scattering between other states. It's left out where the dopant mixes them strongly with further levels.", "known_error": "The masses missed our check against measured plasma energies: for 10 pairs of host and dopant, HSE06's median error was 32%, and the meta-GGAs' 19 to 34%. In HSE06, Mo in In₂O₃ got no mass, and counts as a miss. P in Ge was within 1%, Sn in In₂O₃ about 10% too light, C in GaAs 45% too heavy, and Nb in SrTiO₃ 65% too light. Two labs' masses for Al in ZnO themselves differ by a factor of 1.8. The rise of the absorption edge, or of the Fermi level over the valence edge, missed our check: for 10 donors in oxides and GaN, HSE06's was always above the measured one, by a median of 0.24 eV, or 82%, and the meta-GGAs' by 0.23 to 0.29 eV. It had the right order in 39 of the 41 pairs of one lab's samples that differ by over 0.05 eV. The gap's narrowing by carriers missed our check: for Si in β-Ga₂O₃ and Zn in GaAs, HSE06 gave only about 12% of that inferred from measurements, and the meta-GGAs about 5%. In our tests on F in ZnO and Al in Si, a cutoff of 620 eV with finer grids moved the meta-GGAs' change of gap, Fermi level and mass by at most 1%. For Al in 54 atoms of Si, a finer k-mesh moved HSE06's by 3%, 1% and under 1%. The array's shape matters. For 147 dopants in two shapes of cell, scaled to one concentration, r²SCAN's change of gap differed by a median of 0.012 eV (28% of it), and for one in ten by over 0.04 eV, or more than its own size. Between two shapes of cell, for 120 donors and acceptors in r²SCAN, the dopant's effect on the Fermi level differed by a median of 0.006 eV (2% of its depth), and for one in ten by over 0.04 eV (9%). Its effect on the mass differed by under 4% of the mass for nine in ten.", "HSE06, a screened hybrid": {"k_mesh": "2×2×2, through Γ", "spin": "It was run without spin.", "outcome": "Each dopant gives 1 free electron to the host's conduction band, or 6.7×10²⁰ cm⁻³.", "undoped_gap_eV": 1.964, "gap_change_eV": -0.085, "conduction_edge": {"shift_eV": -0.119, "weight_kept_percent": 82, "on_the_dopant_percent": 3.5, "split_between": [{"shift_eV": -0.119, "weight_percent": 82}, {"shift_eV": 0.065, "weight_percent": 12}]}, "valence_edge": {"shift_eV": -0.034, "weight_kept_percent": 99, "on_the_dopant_percent": 0.4}, "free_electrons": {"undoped_in_a_uniform_background": {"gap_change_eV": -0.021, "optical_mass_in_electron_masses": 0.366, "unscreened_plasma_energy_eV": 1.59}, "undoped_with_rigid_bands": {"optical_mass_in_electron_masses": 0.368, "unscreened_plasma_energy_eV": 1.58, "states_at_the_fermi_level_per_eV_cm3": 5.2e+21}}, "band_at_the_fermi_surface": {"slope_over_the_undoped_band's": 1.02, "at_each_pair_of_k_points": [1.04, 1.0], "with_only_the_seven_nearest_put_down_to_the_array": 0.98, "with_the_array's_own_slowing": 0.74, "weight_kept_percent": 63, "on_the_dopant_percent": 6.8, "mostly_in_its_shell": "s", "on_the_replaced_atom_when_undoped_percent": 0.6}, "scattering_potential_for_electrons_eV_ang3": 79.0, "notes": ["The dopant's effect on the Fermi level's depth is uncertain, as another method's note shows.", "The mass with the dopant is rough, and may change much with the cell, since the band keeps only 63% of its weight at the sampled k-points."]}, "r²SCAN, a meta-GGA": {"k_mesh": "6×6×6, through Γ", "spin": "It was run without spin.", "outcome": "Each dopant gives 1 free electron to the host's conduction band, or 6.7×10²⁰ cm⁻³.", "undoped_gap_eV": 1.412, "gap_change_eV": -0.061, "conduction_edge": {"shift_eV": -0.096, "weight_kept_percent": 84, "on_the_dopant_percent": 3.4, "split_between": [{"shift_eV": -0.096, "weight_percent": 84}, {"shift_eV": 0.064, "weight_percent": 11}]}, "valence_edge": {"shift_eV": -0.035, "weight_kept_percent": 99, "on_the_dopant_percent": 0.5}, "free_electrons": {"undoped_in_a_uniform_background": {"gap_change_eV": -0.005, "optical_mass_in_electron_masses": 0.374, "unscreened_plasma_energy_eV": 1.57}, "undoped_with_rigid_bands": {"optical_mass_in_electron_masses": 0.374, "unscreened_plasma_energy_eV": 1.57, "states_at_the_fermi_level_per_eV_cm3": 5.2e+21}, "rigid_bands'_change_with_spin_orbit_coupling": {"fermi_level's_depth_eV": 0.0, "optical_mass_percent": 0}}, "band_at_the_fermi_surface": {"slope_over_the_undoped_band's": 1.0, "at_each_pair_of_k_points": [1.01, 0.98], "with_only_the_seven_nearest_put_down_to_the_array": 0.96, "with_the_array's_own_slowing": 0.75, "weight_kept_percent": 65, "on_the_dopant_percent": 6.6, "mostly_in_its_shell": "s", "on_the_replaced_atom_when_undoped_percent": 0.6}, "scattering_potential_for_electrons_eV_ang3": 64.0, "notes": ["The dopant's effect on the Fermi level's depth is uncertain, as another method's note shows.", "The mass with the dopant is rough, and may change much with the cell, since the band keeps only 65% of its weight at the sampled k-points."]}, "TASK, a meta-GGA made for band gaps": {"k_mesh": "6×6×6, through Γ", "spin": "It was run without spin.", "outcome": "Each dopant gives 1 free electron to the host's conduction band, or 6.7×10²⁰ cm⁻³.", "undoped_gap_eV": 1.481, "gap_change_eV": -0.074, "conduction_edge": {"shift_eV": -0.114, "weight_kept_percent": 81, "on_the_dopant_percent": 3.7, "split_between": [{"shift_eV": -0.114, "weight_percent": 81}, {"shift_eV": 0.059, "weight_percent": 13}]}, "valence_edge": {"shift_eV": -0.04, "weight_kept_percent": 99, "on_the_dopant_percent": 0.5}, "free_electrons": {"undoped_in_a_uniform_background": {"gap_change_eV": -0.01, "optical_mass_in_electron_masses": 0.35, "unscreened_plasma_energy_eV": 1.62}, "undoped_with_rigid_bands": {"optical_mass_in_electron_masses": 0.35, "unscreened_plasma_energy_eV": 1.62, "states_at_the_fermi_level_per_eV_cm3": 4.9e+21}}, "band_at_the_fermi_surface": {"slope_over_the_undoped_band's": 1.0, "at_each_pair_of_k_points": [1.02, 0.99], "with_only_the_seven_nearest_put_down_to_the_array": 0.97, "with_the_array's_own_slowing": 0.74, "weight_kept_percent": 62, "on_the_dopant_percent": 7.1, "mostly_in_its_shell": "s", "on_the_replaced_atom_when_undoped_percent": 0.6}, "scattering_potential_for_electrons_eV_ang3": 76.0, "notes": ["The dopant's effect on the Fermi level's depth is uncertain. Against the uniform background it's -0.05 eV by the sampled k-points, but -0.01 eV by the two cells' own k-meshes, of a depth of 0.15 eV.", "The mass with the dopant is rough, and may change much with the cell, since the band keeps only 62% of its weight at the sampled k-points."]}, "LAK, a meta-GGA made for gaps and bonding": {"k_mesh": "6×6×6, through Γ", "spin": "It was run without spin.", "outcome": "Each dopant gives 1 free electron to the host's conduction band, or 6.7×10²⁰ cm⁻³.", "undoped_gap_eV": 1.77, "gap_change_eV": -0.072, "conduction_edge": {"shift_eV": -0.107, "weight_kept_percent": 79, "on_the_dopant_percent": 3.7, "split_between": [{"shift_eV": -0.107, "weight_percent": 79}, {"shift_eV": 0.047, "weight_percent": 14}]}, "valence_edge": {"shift_eV": -0.035, "weight_kept_percent": 99, "on_the_dopant_percent": 0.5}, "free_electrons": {"undoped_in_a_uniform_background": {"gap_change_eV": -0.005, "optical_mass_in_electron_masses": 0.375, "unscreened_plasma_energy_eV": 1.57}, "undoped_with_rigid_bands": {"optical_mass_in_electron_masses": 0.376, "unscreened_plasma_energy_eV": 1.57, "states_at_the_fermi_level_per_eV_cm3": 5.4e+21}}, "band_at_the_fermi_surface": {"slope_over_the_undoped_band's": 0.99, "at_each_pair_of_k_points": [1.01, 0.98], "with_only_the_seven_nearest_put_down_to_the_array": 0.96, "with_the_array's_own_slowing": 0.72, "weight_kept_percent": 60, "on_the_dopant_percent": 7.2, "mostly_in_its_shell": "s", "on_the_replaced_atom_when_undoped_percent": 0.6}, "scattering_potential_for_electrons_eV_ang3": 71.0, "notes": ["The dopant's effect on the Fermi level's depth is uncertain, as another method's note shows.", "The mass with the dopant is rough, and may change much with the cell, since the band keeps only 60% of its weight at the sampled k-points."]}}, "repeat_in_a_second_code": {"method": "This case was drawn to be run in PBEsol in both VASP and Quantum ESPRESSO 7.5 (PseudoDojo's norm-conserving potentials, at 90 Ry), on the same structure and k-points. That tests the programs and potentials, and not the functional or our unfolding, since both take VASP's weights. Nor are these strains predictions, as the atoms aren't at rest in PBEsol.", "gap_change_eV": {"VASP": -0.053, "Quantum ESPRESSO": -0.054, "difference_percent": -2}, "conduction_band's_slope_over_the_undoped_one's": {"VASP": 0.996, "Quantum ESPRESSO": 0.992, "difference_percent": 0}, "scattering_potential_for_electrons_eV_ang3": {"VASP": 57, "Quantum ESPRESSO": 57, "difference_percent": 0}, "linear_strain_over_the_dopants'_density_ang3": {"VASP": -1.56, "Quantum ESPRESSO": -1.56, "difference_percent": 0}}, "run_times": ["PBEsol bands of the doped cell in Quantum ESPRESSO (128 atoms): 2,420 s on 32 vCPUs (Intel Xeon).", "PBEsol bands of the undoped cell in Quantum ESPRESSO (128 atoms): 2,548 s on 32 vCPUs (AMD EPYC)."]}